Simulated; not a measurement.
{"property": "adsorption energy", "adsorbate": "N", "adsorbate_name": "nitrogen atom", "adsorbate_formula": "N", "surface": "graphite(0001)", "series": ["Adsorption of single atoms on graphite(0001), changing the element", "Adsorption of NHx on graphite(0001), changing the number of H", "Adsorption of N on layered materials, changing the material"], "definition": "The energy of the slab with one adsorbate, less those of the relaxed clean slab and the free adsorbate, so that a negative one means binding. It has no zero-point, thermal or spin–orbit term.", "method": "Plane-wave PAW DFT, with a dipole correction and Gaussian smearing of 0.2 eV, extrapolated to none. r²SCAN+rVV10 relaxed the slabs at a cutoff of 570 eV with a shifted 3×3 mesh. rev-vdW-DF2 and RPBE-D3 are self-consistent single points on those structures, at 510 eV. D3 is the dftd3 library's, with zero damping for RPBE. The free adsorbate is in a box, at Γ with 0.01 eV of smearing. The DFT code's cutoffs are the middle of a smooth edge, and its single points have its search for lower electronic states. Its runs with the adsorbate are spin-polarised, with a free moment.", "slab": "The slab was cut from the bulk crystal, with 3 sheets. The lowest 2 are held. Its cell has 150 C, and one adsorbate on one side, which is 0.77 per nm².", "search": "The learned potential PET-MAD with D3 and another learned potential proposed poses from 128 starts and 8 further moves. DFT took a few steps in 11 trials, and went on to relax 4. The search didn't look for reactions with the surface or for sites beneath it, which may lie lower. Starts were put in contact, so a barrier may lie between the gas and a structure here.", "known_errors": "Against 9 measured energies of hydrocarbons, N₂ and CO on graphite or graphene, r²SCAN+rVV10 passed our check. It missed them by 0.01 eV on average (3% of their mean), and changes between like cases by 0.02 eV (7%). The other methods' errors in the energies were 6% in rev-vdW-DF2 and 6% in RPBE-D3. None of those adsorbates was a radical or a reactive fragment, so this case counts as unchecked. In 76 adsorptions of molecules on silicon and, less often, its oxide and nitride, mostly weak ones, the mean differences from our values corrected to CCSD(T) were 8% (0.05 eV) for r²SCAN+rVV10, 10% for rev-vdW-DF2, 12% for ωB97M-V, 15% for RPBE-D3 and 17% for HSE06-D3. In 70 random cases, two searches that were at least as thorough as this one differed by over 0.05 eV in five (by up to 1.2 eV, or about 50%), and in a sixth only one of them found a minimum with the molecule whole. So a lower structure is missed in a few per cent or more. In 25 cases, 1.3 to 2 times the area moved the energy by 0.02 eV on average (1%), and 0.19 at most. In 27 cases on nine crystalline faces, a slab half as thick again moved it by 0.01 eV on average (1%) and 0.08 at most, but on rutile TiO₂(110) the thickness moved it by up to 0.3 eV (12%).", "adsorption_energy_eV": {"r²SCAN+rVV10": -0.39, "rev-vdW-DF2": -0.73, "RPBE-D3": -0.55}, "the_same_from_half_of_N2_eV": {"r²SCAN+rVV10": 4.4, "rev-vdW-DF2": 4.42, "RPBE-D3": 4.5}, "in_r²SCAN+rVV10": {"geometry": {"about": "A bond here is a distance within 0.4 Å of the sum of two covalent radii, or 0.3 Å with H.", "binding": "It is bonded to 2 C of the surface.", "bonds_to_the_surface": {"adsorbate N to surface C (which had bonds to 3 C)": {"ang": [1.46, 1.47], "bond_index_ICOBI": [0.92, 0.92]}}, "height_of_its_lowest_N_over_the_outermost_C_ang": 1.64, "largest_move_in_the_slab_but_for_H_ang": {"C": 0.43}, "shortest_distance_to_its_periodic_images_ang": 12.27}, "parts_of_the_energy_eV": {"straining_the_slab": 1.0, "joining_the_two_in_those_shapes": -1.39}, "rVV10's_term_within_the_whole_eV": -0.07, "bader_charges_e": {"net_on_the_adsorbate's_atoms": -0.56, "at_its_closest_bonds_before_and_after": {"surface C (which had bonds to 3 C)": [0.0, 0.21]}}, "work_function_clean_and_covered_eV": [4.29, 4.64], "moments_muB": {"free_adsorbate": 3.0, "clean_slab": 0.0, "slab_with_the_adsorbate": 0.98, "of_which_on_the_adsorbate_by_hirshfeld": 0.75}, "vibrations": {"about": "Harmonic and unscaled. The slab is fixed but for atoms bonded to the adsorbate (unless 6.5 or more times as heavy as their partner), so some modes are partly the slab's. The zero-point change is with all of it fixed. The adsorbed list has only modes with over 12% of their kinetic energy on the adsorbate. Modes against the surface are rough, and those under 100 cm⁻¹ aren't listed.", "rougher_modes_mostly_of_the_slab's_atom_that_also_stretch_the_bond": [{"per_cm": 944, "largest_share_of_one_C–N_bond's_stretching": 0.29, "share_of_kinetic_energy_on_the_adsorbate": 0.11}], "change_of_zero_point_energy_on_adsorption_eV": 0.1}, "other_relaxed_structures": [{"binding": "No atom of it is within bonding distance of the surface, and it has no ordinary hydrogen bond.", "moment_muB": 3.0, "energy_from_the_same_zero_eV": -0.1}], "structure": {"about": "In Å, from the slab's nearest atom, with z along the outward normal.", "cell_ang": [[12.274, 0.0, 0.0], [-6.137, 10.629, 0.0], [0.0, 0.0, 24.0]], "adsorbate": ["N 0.66 -0.38 1.25"], "nearest_atoms_of_the_slab": ["C 0.00 0.00 0.00", "C 1.33 -0.77 0.00", "C 2.54 -0.01 -0.28", "C 0.04 1.43 -0.28", "C -1.22 -0.75 -0.28", "C 1.28 -2.20 -0.28", "C 2.51 1.38 -0.31", "C 0.06 -2.87 -0.31", "C 1.27 2.10 -0.31", "C -1.19 -2.15 -0.31", "C 3.74 -0.73 -0.40", "C -1.18 2.11 -0.40", "C -2.42 -0.03 -0.40", "C 2.50 -2.87 -0.40"]}}, "orbital_levels_from_the_vacuum_eV": {"about": "An empty level within 1.2 eV of the vacuum is left out.", "r²SCAN+rVV10": {"free_adsorbate": {"highest_filled": -8.85, "lowest_empty": -3.11}}}, "runs_below": "They are those on the slab with its adsorbate, and any that ran out of memory. The references' had like inputs, and are left out with their warnings. The first steps were stopped after six on purpose, which the DFT code can call a failure.", "run_times": ["relaxations with a learned potential, and not DFT (151 atoms): 4 s on one shared H100.", "search for poses with the learned potential PET-MAD-S 1.6.0 and D3 (151 atoms): 1,203 s on 16 vCPUs (AMD EPYC).", "r²SCAN+rVV10 first steps from several poses in the DFT code, 3 runs (151 atoms): 632 to 2,691 s each on 16 vCPUs (AMD EPYC, Intel Xeon).", "r²SCAN+rVV10 relaxation, 4 runs (151 atoms): 215 to 3,714 s each on 16 vCPUs (AMD EPYC, Intel Xeon).", "r²SCAN+rVV10 forces at displaced structures, for vibrations, in the DFT code (151 atoms): 2,703 s on 16 vCPUs (AMD EPYC).", "r²SCAN+rVV10 single point, 2 runs (151 atoms): 236 to 1,094 s each on 16 vCPUs (AMD EPYC, Intel Xeon).", "rev-vdW-DF2 and RPBE single points (151 atoms): 234 s on 16 vCPUs (AMD EPYC)."]}